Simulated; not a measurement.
{"formula": "Rb2KNaI4", "space_group": "P2/m", "property": "orbital make-up of the electronic states", "method": {"name": "r²SCAN+rVV10, with Löwdin's projections of the states", "program": "our DFT code", "known_error": "In our tests on 61 crystals, our DFT code and VASP agreed within 0.05 eV on a centre and 1 point on a share nine times in ten, but another choice of orbitals often changes a share by 10 to 60% of itself, and typically moves a centre by 0.1 eV, or by 0.3 for an early metal's d and 0.7 for a metal's p."}, "notes": ["Our DFT code projects the states on free atoms' orbitals, made orthogonal by Löwdin's method, and our own script averages over energy, so counts and shares are approximate.", "A shell's centre is the mean energy of the middle 80% of its filled states, over all its element's atoms, and its marks are the means around their 10% and 90% points. Its count includes its share of the bonds, so a formally empty shell has one too.", "Energies are from the valence-band top, and states are counted down to −17 eV. A shell may have gaps between its marks, so its centre is a mean and needn't be a level. Weight in a distant band can pull a mark far out, and the centre too.", "The shares of the highest filled and the lowest empty state are means over any states that are degenerate with them. Those within 0.3 eV can differ, since a flatter band nearby can outweigh that state.", "These states are calculated without spin–orbit coupling, which would split I 5p and Rb 4p.", "The remaining notes are on the crystal's structure and ground state.", "The gap of a halide in r²SCAN+rVV10 is typically 25 to 35% too narrow, by our tests.", "With spin–orbit coupling a gap in r²SCAN+rVV10 is usually too narrow, so it needn't be nearer the real one than the gap without."], "caution": "Some of these results are doubtful; see the notes after them.", "values": {"filled_shells": {"Rb 4p": {"electrons_per_atom": 6.0, "centre_eV": -9.49, "lower_mark_eV": -9.8, "upper_mark_eV": -9.3}, "K 3p": {"electrons_per_atom": 6.0, "centre_eV": -12.19, "lower_mark_eV": -12.2, "upper_mark_eV": -12.0}, "I 5p": {"electrons_per_atom": 5.7, "centre_eV": -0.6, "lower_mark_eV": -1.2, "upper_mark_eV": -0.2}}, "shares_within_0.3_eV_of_the_valence_band_top_percent": {"I 5p": 99, "the rest": 1}, "shares_within_0.3_eV_of_the_conduction_band_bottom_percent": {"I 5p": 3, "the rest": 97}, "shares_of_the_highest_filled_state_percent": {"I 5p": 99, "the rest": 1}, "shares_of_the_lowest_empty_state_percent": {"the rest": 100}}, "structure": {"cell": {"a": 8.557, "b": 4.93, "c": 8.643, "beta": 109.13}, "sites": [["Rb", "1a", 0, 0, 0], ["Rb", "1e", 0.5, 0.5, 0], ["K", "1f", 0, 0.5, 0.5], ["Na", "1g", 0.5, 0, 0.5], ["I", "2m", 0.2551, 0, 0.729], ["I", "2n", 0.2697, 0.5, 0.2772]], "relaxed_in": "r²SCAN+rVV10", "starting_structure": "a calculated one from the Alexandria database"}, "ground_state": {"method": "r²SCAN+rVV10", "program": "our DFT code", "energy_above_hull_meV_per_atom": 17, "magnetic_order": "none"}, "notes_on_the_results": {"notes": ["The highest energy at which Rb 4p holds most of the states is −9.22 eV, and the next band begins 7.65 eV above that. The highest energy at which K 3p holds most of the states is −12.12 eV, and the next band begins 1.10 eV above that.", "The rest of the states lies in shells that aren't named, such as most elements' outer s, or in no orbital, as between the atoms. At the conduction-band bottom it is so large that the named shells are a poor description. Most metals' empty p shells aren't projected on, so their neighbours' counts and shares take in part of that weight."]}, "run_times": {"this_property": ["Our DFT code, r²SCAN+rVV10 single point with density of states (8 atoms, 45 k-points, 539-point k-mesh for the density of states): 59 s on 16 vCPUs (Intel Xeon)."]}}